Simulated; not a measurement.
{"formula": "YRhPt2Si2", "space_group": "P-3m1", "property": "electric field gradients and quadrupole couplings", "method": {"name": "r²SCAN", "program": "dft", "known_error": "These runs use's own PAW data, which differ from the ground state's."}, "notes": ["The gradients are for atoms at rest. Vzz is the tensor's principal value of largest size.", "Spin–orbit coupling is left out, which can move the gradients at and beside Pt. In our tests it moved some heavy elements' by next to nothing, and Bi's in Bi₂Se₃ by over half.", "We haven't compared a gradient at Pt with measurement, so the known error doesn't cover it."], "caution": "Some of these results are doubtful; see the notes after them.", "values": {"sites": {"Y": {"Vzz_1e21_V_per_m2": -1.72, "asymmetry": 0.0}, "Rh": {"Vzz_1e21_V_per_m2": -0.55, "asymmetry": 0.0}, "Pt": {"Vzz_1e21_V_per_m2": 2.85, "asymmetry": 0.0, "Vzz_axis": "along c (towards a neighbouring Si)"}, "Si": {"Vzz_1e21_V_per_m2": 3.92, "asymmetry": 0.0}}}, "structure": {"cell": {"a": 4.131, "c": 6.75}, "sites": [["Y", "1a", 0, 0, 0], ["Rh", "1b", 0, 0, 0.5], ["Pt", "2d", "1/3", "2/3", 0.2868], ["Si", "2d", "1/3", "2/3", 0.6721]], "relaxed_in": "r²SCAN", "starting_structure": "a calculated one from the Alexandria database"}, "ground_state": {"method": "r²SCAN", "program": "dft", "energy_above_hull_meV_per_atom": 57, "magnetic_order": "none"}, "notes_on_the_results": {"notes": ["At Pt, a coarser mesh of k-points changes the gradient by 5%.", "By Löwdin's projections in the DFT code, Pt's d orbitals hold 8.93 electrons, and dxy + dx²−y² − (dxz + dyz)/2 − dz² is −0.10, with z along the axis of Vzz. These counts move charge from anions to cations, so they compare only between sites with like neighbours, and to about 0.03 electron. A positive imbalance makes Vzz more positive, but uneven p orbitals, which aren't counted, often outweigh it.", "The gradient at Pt is what is left of large parts that cancel.", "At Y, Rh and Si, a coarser mesh of k-points may change the gradient by up to a quarter, or by 0.04 × 10²¹ V/m² where it is small."]}, "run_times": {"this_property": ["r²SCAN single point with electric field gradients (6 atoms, 4,356 k-points): 34 s on 4 vCPUs (Intel Xeon).", "r²SCAN single point with electric field gradients on a coarser k-mesh as a check (6 atoms, 2,304 k-points): 29 s on 4 vCPUs (Intel Xeon).", "r²SCAN single point (6 atoms, 1,125 k-points): 15 s on 4 vCPUs (AMD EPYC).", "Together these used 5.2 vCPU-minutes."]}}